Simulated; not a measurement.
{"formula": "BiZr3F15", "space_group": "P-1", "property": "spin–orbit splittings at the band edges", "method": {"name": "r²SCAN with spin–orbit coupling", "program": "dft", "known_error": "In our tests on 11 semiconductors with no atom heavier than tellurium, r²SCAN's split-off energies were typically 5% under the measured ones (in Carrier and Wei, arXiv:cond-mat/0403409), while its gaps are usually too narrow, and its spin splittings have had only one test against measurement (Sakano et al., arXiv:1205.3005)."}, "notes": ["The bands, and so the gap, were made self-consistent with spin–orbit coupling, with no atom moved.", "The crystal has an inversion, which with time reversal keeps every level twofold, so no band's spins are split.", "Coordinates of k are in the reciprocal axes of the conventional cell.", "The remaining notes are on the crystal's structure and ground state.", "Without spin–orbit coupling, the gap in r²SCAN of a compound of Pb, Bi or Po can be far wider than the real one, as it is in PbTe and Bi₂Te₃.", "With spin–orbit coupling a gap in r²SCAN is usually too narrow, so it needn't be nearer the real one than the gap without."], "caution": "The crystal's structure or ground state is in some doubt; see the notes after the results.", "structure": {"cell": {"a": 8.157, "b": 8.174, "c": 16.361, "alpha": 100.04, "beta": 99.96, "gamma": 99.88}, "sites": [["Bi", "2i", 0.1772, 0.3238, 0.3739], ["Bi", "2i", 0.3166, 0.7506, 0.0876], ["Zr", "2i", 0.1799, 0.3233, 0.8717], ["Zr", "2i", 0.2427, 0.2503, 0.1208], ["Zr", "2i", 0.2458, 0.8258, 0.3405], ["Zr", "2i", 0.2546, 0.2523, 0.6258], ["Zr", "2i", 0.257, 0.8219, 0.8366], ["Zr", "2i", 0.3264, 0.7561, 0.5876], ["F", "2i", 0.0019, 0.7785, 0.3881], ["F", "2i", 0.0127, 0.7712, 0.8886], ["F", "2i", 0.0289, 0.746, 0.2311], ["F", "2i", 0.0281, 0.6779, 0.0752], ["F", "2i", 0.054, 0.7616, 0.7387], ["F", "2i", 0.07, 0.6943, 0.5725], ["F", "2i", 0.143, 0.0319, 0.3361], ["F", "2i", 0.1592, 0.056, 0.8446], ["F", "2i", 0.1807, 0.5699, 0.3214], ["F", "2i", 0.1944, 0.5536, 0.8226], ["F", "2i", 0.2002, 0.9984, 0.1058], ["F", "2i", 0.2282, 0.2117, 0.5001], ["F", "2i", 0.2333, 0.229, 0.9951], ["F", "2i", 0.236, 0.9972, 0.6167], ["F", "2i", 0.2492, 0.5307, 0.9724], ["F", "2i", 0.2582, 0.5528, 0.4866], ["F", "2i", 0.2686, 0.5017, 0.6368], ["F", "2i", 0.278, 0.274, 0.7527], ["F", "2i", 0.2653, 0.5028, 0.1416], ["F", "2i", 0.2793, 0.2699, 0.2466], ["F", "2i", 0.3094, 0.8527, 0.4737], ["F", "2i", 0.3205, 0.8626, 0.9646], ["F", "2i", 0.3438, 0.83, 0.2365], ["F", "2i", 0.3519, 0.8046, 0.7191], ["F", "2i", 0.4367, 0.3542, 0.9034], ["F", "2i", 0.4562, 0.0207, 0.8596], ["F", "2i", 0.459, 0.0395, 0.3829], ["F", "2i", 0.4666, 0.3522, 0.4064], ["F", "2i", 0.4911, 0.7256, 0.3647], ["F", "2i", 0.4988, 0.7245, 0.8617]], "relaxed_in": "r²SCAN", "starting_structure": "a calculated one from the Materials Project"}, "values": {"r²SCAN_gap_without_the_coupling_eV": 5.8, "r²SCAN_gap_with_the_coupling_eV": 5.41, "valence_top_at": "near k = (0.46, −0.54, 0.21)", "conduction_bottom_at": "near k = (0.27, 0.12, 0.31)", "valence_spin_splitting_meV": 0, "valence_spin_splitting_coefficient_α_eV_Å": 0, "conduction_spin_splitting_meV": 0, "conduction_spin_splitting_coefficient_α_eV_Å": 0}, "ground_state": {"method": "r²SCAN", "program": "dft", "energy_above_hull_meV_per_atom": 13, "magnetic_order": "none"}, "notes_on_the_results": {"notes": ["Without the coupling, neither edge is a threefold level that lies clear of the other bands, so no split-off energy is given.", "The remaining notes are on the crystal's structure and ground state.", "The ground state's band edges weren't searched for again with spin–orbit coupling, so its gap with that may be too wide."]}, "run_times": {"this_property": ["r²SCAN+SOC single point with band energies (76 atoms, 12 k-points, with a search for the band edges over many further k-points): 86 s on 16 vCPUs (AMD EPYC)."]}}